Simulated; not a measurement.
{"formula": "Zr4GeP2", "space_group": "Cmcm", "property": "plasma frequency and Fermi velocity", "method": {"name": "r²SCAN", "program": "The DFT code and BoltzTraP2 26.3.1", "known_error": "In our tests on 28 metals, its plasma frequencies missed the measured ones by 13% in the median and were mostly too high, most of all in the magnets Fe and FeSn, at 1.7 and 2.6 times the measured."}, "notes": ["BoltzTraP2 interpolated the bands from 949 irreducible k-points. The sums over the Fermi surface are at 300 K, without spin–orbit coupling. The plasma frequency is Drude's, unscreened. All electrons are taken to have one mean free path λ, which isn't calculated. Correlations that make electrons heavier are left out."], "structure": {"cell": {"a": 3.738, "b": 12.006, "c": 12.41}, "sites": [["Zr", "4a", 0, 0, 0], ["Zr", "4c", 0, 0.4412, 0.25], ["Zr", "8f", 0, 0.2721, 0.6211], ["Ge", "4c", 0, 0.104, 0.25], ["P", "8f", 0, 0.3627, 0.0619]], "relaxed_in": "r²SCAN", "starting_structure": "a calculated one from the Alexandria database"}, "values": {"plasma_frequency_eV": 2.21, "rms_fermi_velocity_1e5_m_per_s": 3.45, "resistivity_times_mean_free_path_1e-16_ohm_m2": 36.5, "lowest_plasma_frequency_eV": 1.82, "highest_plasma_frequency_eV": 2.56, "resistivity_times_mean_free_path_along_best_axis_1e-16_ohm_m2": 27.1, "resistivity_times_mean_free_path_along_worst_axis_1e-16_ohm_m2": 51.1}, "ground_state": {"method": "r²SCAN", "program": "dft", "energy_above_hull_meV_per_atom": 62, "magnetic_order": "none"}, "notes_on_the_results": {"notes": ["The plasma frequency is 2.56 eV along a, 2.18 along c and 1.82 along b, with a root mean square of 2.21. On their own k-mesh, these sums have 0.31 states per eV and atom at the Fermi level.", "The resistivity times λ is 27.1 × 10⁻¹⁶ Ω m² along a, 39.0 along c and 51.1 along b, with a harmonic mean of 36.5."]}, "run_times": {"this_property": ["r²SCAN single point with band energies, 7 runs (14 atoms, 192 k-points): from 10 s (bands at 68 k-points) to 39 s (bands at 949 k-points) on 16 vCPUs, summing to 3.1 min.", "BoltzTraP2, band interpolation and Boltzmann transport, 4 runs (14 atoms, 8 bands): from 3 s (68 irreducible k-points) to 8 s (949 irreducible k-points) on 4 vCPUs (AMD EPYC), summing to 17 s.", "Together these used 52 vCPU-minutes."]}}